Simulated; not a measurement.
{"formula": "Ba5V5O14", "space_group": "C2/m", "property": "shifts of the vibrations at Γ with pressure", "method": {"name": "harmonic modes at Γ, from force constants by displacements in r²SCAN+U, in cells with 1% less and more volume, with the shape and atoms relaxed, in the same magnetic order", "program": "The DFT code, with our own scripts for the modes and their slopes", "known_error": "We haven't tested a magnet's slopes against measurement, but in 14 insulators without moments, half of 62 measured slopes, all under 10 cm⁻¹ per GPa, were met within 0.4."}, "notes": ["A Grüneisen parameter is −d ln ν/d ln V, and a slope is that times the frequency over the bulk modulus, both at zero pressure and 0 K.", "A line whose frequency is imaginary or zero is given no shift.", "In our tests, two codes' Grüneisen parameters differed by up to 0.15 for lines above 170 cm⁻¹, and mostly by up to 0.4 for those from 90 to 150, and none under 90 was compared. For a line near 90 cm⁻¹ that pressure softens fast, they were −5.9 and −4.4.", "Polar modes are taken at their transverse frequencies.", "A negative frequency is an imaginary one.", "Wavevectors q are in the reciprocal axes of the conventional cell.", "The remaining notes are on the crystal's structure and ground state.", "In our tests on oxides, the gap in r²SCAN with a U missed measured ones by 0.5 eV on average, and was about as often too wide as too narrow.", "r²SCAN+U can choose the wrong magnetic order, or give one to a crystal that really has none.", "With a U, an order of the d orbitals can distort a crystal far more than it really does."], "caution": "Some of these results are doubtful; see the notes after them.", "values": {"highest_mode_slope_cm-1_per_GPa": 2.0, "highest_mode_gruneisen_parameter": 0.23, "least_gruneisen_parameter_of_modes_from_50_cm-1": -0.04, "modes": [{"frequency_cm-1": -10, "symmetry": "Au", "allowed_in": "infrared", "gruneisen_parameter": null, "slope_cm-1_per_GPa": null, "kinetic_energy_and_motion": "Ba 67%, O 32%"}, {"frequency_cm-1": -7, "symmetry": "Bu", "allowed_in": "infrared", "gruneisen_parameter": null, "slope_cm-1_per_GPa": null, "kinetic_energy_and_motion": "Ba 68%, O 31%"}, {"frequency_cm-1": 67, "symmetry": "Bg", "allowed_in": "Raman", "gruneisen_parameter": 1.6, "slope_cm-1_per_GPa": 1.1, "kinetic_energy_and_motion": "Ba 49%, V 31%, O 20%"}, {"frequency_cm-1": 75, "symmetry": "Ag", "allowed_in": "Raman", "gruneisen_parameter": 1.6, "slope_cm-1_per_GPa": 1.2, "kinetic_energy_and_motion": "Ba 56%, V 24%, O 19%"}, {"frequency_cm-1": 77, "symmetry": "Au", "allowed_in": "infrared", "gruneisen_parameter": 2.3, "slope_cm-1_per_GPa": 1.8, "kinetic_energy_and_motion": "Ba 67%, O 20%"}, {"frequency_cm-1": 78, "symmetry": "Bu", "allowed_in": "infrared", "gruneisen_parameter": 2.0, "slope_cm-1_per_GPa": 1.6, "kinetic_energy_and_motion": "Ba 66%, O 21%"}, {"frequency_cm-1": 99, "symmetry": "Ag", "allowed_in": "Raman", "gruneisen_parameter": 1.6, "slope_cm-1_per_GPa": 1.6, "kinetic_energy_and_motion": "Ba 99%"}, {"frequency_cm-1": 100, "symmetry": "Bu", "allowed_in": "infrared", "gruneisen_parameter": 1.6, "slope_cm-1_per_GPa": 1.6, "kinetic_energy_and_motion": "Ba 88%"}, {"frequency_cm-1": 109, "symmetry": "Bg", "allowed_in": "Raman", "gruneisen_parameter": 3.4, "slope_cm-1_per_GPa": 3.8, "kinetic_energy_and_motion": "O 98%"}, {"frequency_cm-1": 112, "symmetry": "Bg", "allowed_in": "Raman", "gruneisen_parameter": 2.4, "slope_cm-1_per_GPa": 2.7, "kinetic_energy_and_motion": "Ba 89%"}, {"frequency_cm-1": 113, "symmetry": "Ag", "allowed_in": "Raman", "gruneisen_parameter": 2.2, "slope_cm-1_per_GPa": 2.6, "kinetic_energy_and_motion": "Ba 92%"}, {"frequency_cm-1": 115, "symmetry": "Bu", "allowed_in": "infrared", "gruneisen_parameter": 1.2, "slope_cm-1_per_GPa": 1.4, "kinetic_energy_and_motion": "Ba 62%, O 34%"}, {"frequency_cm-1": 117, "symmetry": "Au", "allowed_in": "infrared", "gruneisen_parameter": 1.1, "slope_cm-1_per_GPa": 1.3, "kinetic_energy_and_motion": "Ba 61%, O 35%"}, {"frequency_cm-1": 121, "symmetry": "Ag", "allowed_in": "Raman", "gruneisen_parameter": 1.8, "slope_cm-1_per_GPa": 2.3, "kinetic_energy_and_motion": "Ba 99%"}, {"frequency_cm-1": 126, "symmetry": "Bu", "allowed_in": "infrared", "gruneisen_parameter": 2.0, "slope_cm-1_per_GPa": 2.6, "kinetic_energy_and_motion": "Ba 98%"}, {"frequency_cm-1": 133, "symmetry": "Bg", "allowed_in": "Raman", "gruneisen_parameter": 2.7, "slope_cm-1_per_GPa": 3.6, "kinetic_energy_and_motion": "Ba 50%, O 27%, V 23%"}, {"frequency_cm-1": 137, "symmetry": "Ag", "allowed_in": "Raman", "gruneisen_parameter": 2.4, "slope_cm-1_per_GPa": 3.4, "kinetic_energy_and_motion": "Ba 49%, O 28%, V 23%"}, {"frequency_cm-1": 143, "symmetry": "Bu", "allowed_in": "infrared", "gruneisen_parameter": 2.4, "slope_cm-1_per_GPa": 3.6, "kinetic_energy_and_motion": "O 54%, Ba 28%, V 18%"}, {"frequency_cm-1": 144, "symmetry": "Au", "allowed_in": "infrared", "gruneisen_parameter": 2.5, "slope_cm-1_per_GPa": 3.7, "kinetic_energy_and_motion": "O 53%, Ba 29%, V 18%"}, {"frequency_cm-1": 146, "symmetry": "Bu", "allowed_in": "infrared", "gruneisen_parameter": 3.0, "slope_cm-1_per_GPa": 4.4, "kinetic_energy_and_motion": "Ba 50%, V 29%, O 21%"}, {"frequency_cm-1": 152, "symmetry": "Au", "allowed_in": "infrared", "gruneisen_parameter": 2.1, "slope_cm-1_per_GPa": 3.3, "kinetic_energy_and_motion": "O 93%"}, {"frequency_cm-1": 152, "symmetry": "Bg", "allowed_in": "Raman", "gruneisen_parameter": 1.6, "slope_cm-1_per_GPa": 2.5, "kinetic_energy_and_motion": "O 91%"}, {"frequency_cm-1": 160, "symmetry": "Ag", "allowed_in": "Raman", "gruneisen_parameter": 0.9, "slope_cm-1_per_GPa": 1.5, "kinetic_energy_and_motion": "O 94%"}, {"frequency_cm-1": 167, "symmetry": "Au", "allowed_in": "infrared", "gruneisen_parameter": 1.9, "slope_cm-1_per_GPa": 3.4, "kinetic_energy_and_motion": "O 63%, V 24%"}, {"frequency_cm-1": 168, "symmetry": "Bu", "allowed_in": "infrared", "gruneisen_parameter": 2.1, "slope_cm-1_per_GPa": 3.7, "kinetic_energy_and_motion": "O 56%, V 27%, Ba 16%"}, {"frequency_cm-1": 171, "symmetry": "Ag", "allowed_in": "Raman", "gruneisen_parameter": 2.12, "slope_cm-1_per_GPa": 3.7, "kinetic_energy_and_motion": "V 54%, O 46%"}, {"frequency_cm-1": 184, "symmetry": "Bg", "allowed_in": "Raman", "gruneisen_parameter": 2.66, "slope_cm-1_per_GPa": 5.0, "kinetic_energy_and_motion": "O 61%, V 38%"}, {"frequency_cm-1": 202, "symmetry": "Bg", "allowed_in": "Raman", "gruneisen_parameter": 1.5, "slope_cm-1_per_GPa": 3.1, "kinetic_energy_and_motion": "O 100%"}, {"frequency_cm-1": 209, "symmetry": "Ag", "allowed_in": "Raman", "gruneisen_parameter": 1.57, "slope_cm-1_per_GPa": 3.4, "kinetic_energy_and_motion": "O 60%, V 39%"}, {"frequency_cm-1": 209, "symmetry": "Au", "allowed_in": "infrared", "gruneisen_parameter": 1.35, "slope_cm-1_per_GPa": 2.9, "kinetic_energy_and_motion": "O 93%"}, {"frequency_cm-1": 213, "symmetry": "Bu", "allowed_in": "infrared", "gruneisen_parameter": 2.1, "slope_cm-1_per_GPa": 4.6, "kinetic_energy_and_motion": "V 68%, O 32%"}, {"frequency_cm-1": 224, "symmetry": "Bg", "allowed_in": "Raman", "gruneisen_parameter": 1.01, "slope_cm-1_per_GPa": 2.3, "kinetic_energy_and_motion": "O 97%"}, {"frequency_cm-1": 257, "symmetry": "Au", "allowed_in": "infrared", "gruneisen_parameter": 1.06, "slope_cm-1_per_GPa": 2.8, "kinetic_energy_and_motion": "V 77%, O 22%"}, {"frequency_cm-1": 261, "symmetry": "Bu", "allowed_in": "infrared", "gruneisen_parameter": 1.09, "slope_cm-1_per_GPa": 2.9, "kinetic_energy_and_motion": "V 83%, O 17%"}, {"frequency_cm-1": 300, "symmetry": "Ag", "allowed_in": "Raman", "gruneisen_parameter": 1.46, "slope_cm-1_per_GPa": 4.5, "kinetic_energy_and_motion": "V 87%"}, {"frequency_cm-1": 323, "symmetry": "Bu", "allowed_in": "infrared", "gruneisen_parameter": 1.61, "slope_cm-1_per_GPa": 5.3, "kinetic_energy_and_motion": "V 63%, O 35%"}, {"frequency_cm-1": 329, "symmetry": "Bu", "allowed_in": "infrared", "gruneisen_parameter": 0.46, "slope_cm-1_per_GPa": 1.6, "kinetic_energy_and_motion": "O 81%, V 18%"}, {"frequency_cm-1": 331, "symmetry": "Ag", "allowed_in": "Raman", "gruneisen_parameter": 0.43, "slope_cm-1_per_GPa": 1.5, "kinetic_energy_and_motion": "O 96%"}, {"frequency_cm-1": 331, "symmetry": "Au", "allowed_in": "infrared", "gruneisen_parameter": 0.34, "slope_cm-1_per_GPa": 1.2, "kinetic_energy_and_motion": "O 88%"}, {"frequency_cm-1": 332, "symmetry": "Bg", "allowed_in": "Raman", "gruneisen_parameter": 0.5, "slope_cm-1_per_GPa": 1.7, "kinetic_energy_and_motion": "O 93%"}, {"frequency_cm-1": 336, "symmetry": "Bg", "allowed_in": "Raman", "gruneisen_parameter": 0.86, "slope_cm-1_per_GPa": 3.0, "kinetic_energy_and_motion": "O 81%, V 19%"}, {"frequency_cm-1": 349, "symmetry": "Ag", "allowed_in": "Raman", "gruneisen_parameter": 0.82, "slope_cm-1_per_GPa": 3.0, "kinetic_energy_and_motion": "O 65%, V 35%"}, {"frequency_cm-1": 353, "symmetry": "Bu", "allowed_in": "infrared", "gruneisen_parameter": 0.64, "slope_cm-1_per_GPa": 2.3, "kinetic_energy_and_motion": "O 72%, V 27%"}, {"frequency_cm-1": 356, "symmetry": "Au", "allowed_in": "infrared", "gruneisen_parameter": 0.58, "slope_cm-1_per_GPa": 2.1, "kinetic_energy_and_motion": "O 70%, V 29%"}, {"frequency_cm-1": 360, "symmetry": "Au", "allowed_in": "infrared", "gruneisen_parameter": 0.02, "slope_cm-1_per_GPa": 0.1, "kinetic_energy_and_motion": "O 71%, V 28%"}, {"frequency_cm-1": 363, "symmetry": "Bu", "allowed_in": "infrared", "gruneisen_parameter": 0.13, "slope_cm-1_per_GPa": 0.5, "kinetic_energy_and_motion": "O 73%, V 27%"}, {"frequency_cm-1": 376, "symmetry": "Ag", "allowed_in": "Raman", "gruneisen_parameter": 0.07, "slope_cm-1_per_GPa": 0.3, "kinetic_energy_and_motion": "O 74%, V 25%"}, {"frequency_cm-1": 377, "symmetry": "Bg", "allowed_in": "Raman", "gruneisen_parameter": 0.06, "slope_cm-1_per_GPa": 0.2, "kinetic_energy_and_motion": "O 73%, V 27%"}, {"frequency_cm-1": 378, "symmetry": "Bu", "allowed_in": "infrared", "gruneisen_parameter": 0.28, "slope_cm-1_per_GPa": 1.1, "kinetic_energy_and_motion": "O 79%, V 20%"}, {"frequency_cm-1": 385, "symmetry": "Ag", "allowed_in": "Raman", "gruneisen_parameter": 0.34, "slope_cm-1_per_GPa": 1.4, "kinetic_energy_and_motion": "O 85%"}, {"frequency_cm-1": 408, "symmetry": "Ag", "allowed_in": "Raman", "gruneisen_parameter": 0.98, "slope_cm-1_per_GPa": 4.1, "kinetic_energy_and_motion": "O 95%"}, {"frequency_cm-1": 410, "symmetry": "Bu", "allowed_in": "infrared", "gruneisen_parameter": 0.9, "slope_cm-1_per_GPa": 3.8, "kinetic_energy_and_motion": "O 93%"}, {"frequency_cm-1": 413, "symmetry": "Au", "allowed_in": "infrared", "gruneisen_parameter": 0.96, "slope_cm-1_per_GPa": 4.1, "kinetic_energy_and_motion": "O 96%"}, {"frequency_cm-1": 449, "symmetry": "Bg", "allowed_in": "Raman", "gruneisen_parameter": 1.02, "slope_cm-1_per_GPa": 4.7, "kinetic_energy_and_motion": "O 81%, V 19%"}, {"frequency_cm-1": 477, "symmetry": "Bu", "allowed_in": "infrared", "gruneisen_parameter": 0.32, "slope_cm-1_per_GPa": 1.6, "kinetic_energy_and_motion": "O 69%, V 30%"}, {"frequency_cm-1": 485, "symmetry": "Ag", "allowed_in": "Raman", "gruneisen_parameter": 1.01, "slope_cm-1_per_GPa": 5.0, "kinetic_energy_and_motion": "O 93%"}, {"frequency_cm-1": 486, "symmetry": "Au", "allowed_in": "infrared", "gruneisen_parameter": 1.09, "slope_cm-1_per_GPa": 5.4, "kinetic_energy_and_motion": "O 74%, V 26%; stretches V–O"}, {"frequency_cm-1": 494, "symmetry": "Bu", "allowed_in": "infrared", "gruneisen_parameter": 1.09, "slope_cm-1_per_GPa": 5.5, "kinetic_energy_and_motion": "O 69%, V 31%; stretches V–O"}, {"frequency_cm-1": 501, "symmetry": "Ag", "allowed_in": "Raman", "gruneisen_parameter": 1.06, "slope_cm-1_per_GPa": 5.5, "kinetic_energy_and_motion": "O 93%; stretches V–O"}, {"frequency_cm-1": 588, "symmetry": "Bu", "allowed_in": "infrared", "gruneisen_parameter": 1.01, "slope_cm-1_per_GPa": 6.1, "kinetic_energy_and_motion": "O 80%, V 20%; stretches V–O"}, {"frequency_cm-1": 614, "symmetry": "Ag", "allowed_in": "Raman", "gruneisen_parameter": 0.64, "slope_cm-1_per_GPa": 4.0, "kinetic_energy_and_motion": "O 97%; stretches V–O"}, {"frequency_cm-1": 663, "symmetry": "Bu", "allowed_in": "infrared", "gruneisen_parameter": -0.04, "slope_cm-1_per_GPa": -0.3, "kinetic_energy_and_motion": "O 97%; stretches V–O"}, {"frequency_cm-1": 691, "symmetry": "Ag", "allowed_in": "Raman", "gruneisen_parameter": 0.3, "slope_cm-1_per_GPa": 2.1, "kinetic_energy_and_motion": "O 95%; stretches V–O"}, {"frequency_cm-1": 737, "symmetry": "Au", "allowed_in": "infrared", "gruneisen_parameter": 0.49, "slope_cm-1_per_GPa": 3.7, "kinetic_energy_and_motion": "O 70%, V 30%; stretches V–O"}, {"frequency_cm-1": 737, "symmetry": "Bu", "allowed_in": "infrared", "gruneisen_parameter": 0.58, "slope_cm-1_per_GPa": 4.4, "kinetic_energy_and_motion": "O 70%, V 30%; stretches V–O"}, {"frequency_cm-1": 739, "symmetry": "Bg", "allowed_in": "Raman", "gruneisen_parameter": 0.49, "slope_cm-1_per_GPa": 3.7, "kinetic_energy_and_motion": "O 70%, V 30%; stretches V–O"}, {"frequency_cm-1": 740, "symmetry": "Ag", "allowed_in": "Raman", "gruneisen_parameter": 0.58, "slope_cm-1_per_GPa": 4.4, "kinetic_energy_and_motion": "O 70%, V 30%; stretches V–O"}, {"frequency_cm-1": 856, "symmetry": "Ag", "allowed_in": "Raman", "gruneisen_parameter": 0.1, "slope_cm-1_per_GPa": 0.8, "kinetic_energy_and_motion": "O 70%, V 30%; stretches V–O"}, {"frequency_cm-1": 859, "symmetry": "Bu", "allowed_in": "infrared", "gruneisen_parameter": 0.23, "slope_cm-1_per_GPa": 2.0, "kinetic_energy_and_motion": "O 69%, V 30%; stretches V–O"}], "bulk_modulus_GPa": 97, "percent_change_of_axes_for_1_percent_of_volume": {"a": 0.36, "b": 0.35, "c": 0.29}}, "structure": {"cell": {"a": 10.06, "b": 5.773, "c": 12.056, "beta": 90.17}, "sites": [["Ba", "2a", 0, 0, 0], ["Ba", "4i", 0.3331, 0, 0.5701], ["Ba", "4i", 0.3337, 0, 0.2395], ["V", "2c", 0, 0, 0.5], ["V", "4i", 0.0019, 0, 0.2873], ["V", "4i", 0.3324, 0, 0.8689], ["O", "4i", 0.1545, 0, 0.3963], ["O", "4i", 0.1696, 0, 0.816], ["O", "4i", 0.3332, 0, 0.0091], ["O", "8j", 0.0761, 0.2268, 0.6016], ["O", "8j", 0.0861, 0.2554, 0.1839]], "relaxed_in": "r²SCAN+U (U = 1 eV on V)", "starting_structure": "a calculated one from the Materials Project"}, "ground_state": {"method": "r²SCAN+U", "program": "dft", "energy_above_hull_meV_per_atom": 3, "magnetic_order": "ferromagnetic", "kind_of_order_is_decided_in_this_method": false}, "notes_on_the_results": {"notes": ["The lowest frequency is too near zero to tell whether the crystal would distort, since for such a vibration a real one under 60 cm⁻¹ can't be told from an imaginary one.", "Its harmonic spectrum, by frozen waves, has a mode of 44i cm⁻¹ at the zone-boundary point q = (1, 0, 0), so the crystal may distort at 0 K, and all of this is for the undistorted structure.", "The remaining notes are on the crystal's structure and ground state.", "The crystal's structure is within 0.1 Å of space group P-3m1.", "The crystal's relaxation began in space group P-3m1 with 24 atoms in the primitive cell, and didn't keep that symmetry.", "The lowest calculated mixture of competing phases rests on the fitted energy of V, with which that metal's compounds are usually off by 0.1 eV for each of its atoms, and seldom by over 0.3. Alloys and other metal-rich compounds of V are left out in r²SCAN+U, and one of them might lower the mixture.", "The magnetic order is undecided, since the lowest states are too close to rank with confidence."]}, "run_times": {"this_property": ["r²SCAN+U relaxation in a fixed cell, 7 runs (24 atoms, 120 k-points, spin-polarised): from 28 s (1 step) to 5.4 min (6 steps) on 16 vCPUs (AMD EPYC), summing to 11 min.", "r²SCAN+U finite-difference Γ-point phonons with their ground state, 4 runs (24 atoms, spin-polarised): from 36 min (120 k-points) to 4.1 h (432 k-points) on 16 vCPUs (AMD EPYC), summing to 11 h.", "Together these used 176 vCPU-hours."]}}